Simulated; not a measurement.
{"formula": "YScO3", "space_group": "Ibca", "property": "point defect", "of": {"defect": "Mg on Y's site", "site": ["Y", "8e", 0, 0.25, 0.0361]}, "method": {"name": "r²SCAN supercell at one k-point, searched from several starting structures in PBEsol, corrected for its size, and set against HSE06's band edges, with the energies of the states that are stable or nearly so from a larger supercell of 160 atoms", "program": "VASP 6.6.1, with our DFT code for the band edges and the permittivity, and pydefect 0.10.1 for the correction", "known_error": "Twenty-four acceptors' levels were 0.26 eV from measured ones on average, and mostly too deep, and localised holes were up to 0.8 eV too deep; formation energies were 0.5 eV off for Schottky and Frenkel pairs, nearly all in halides, and a like calculation of neutral oxygen vacancies was 0.8 eV off; those tests had no larger supercell, with which 21 acceptors' error fell from 0.22 to 0.16 eV."}, "notes": ["The remaining notes are on the crystal's structure and ground state.", "The gap in r²SCAN is typically 20 to 30% too narrow, by our tests."], "caution": "Some of these results are doubtful; see the notes after them.", "values": {"host_band_gap_eV": 5.62, "stable_charges": [1, 0, -1], "further_charges_may_be_stable": true, "transition_levels": [{"charges": "+1/0", "above_valence_band_eV": null, "below_conduction_band_eV": null}, {"charges": "0/-1", "above_valence_band_eV": 1.24, "below_conduction_band_eV": 4.37, "kind": "hole localised at the defect"}], "formation_energy_with_fermi_level_at_valence_band_top_eV": {"+1": 1.16, "0": 1.78, "-1": 3.02}, "formation_energy_with_fermi_level_in_mid_gap_eV": 0.21, "growth_for_these_energies": {"favours_the_defect": "most", "chemical_potentials_from_elements_at_0_K_eV": {"Mg": -4.85, "Y": -8.04}, "in_equilibrium_with": ["the phases into which the crystal would decompose, in its place", "O₂ gas at 1000 K and 1 bar", "solid Sc₂O₃ from the Materials Project", "solid Y₃ScO₆ (structure by analogy)", "solid MgO from the Materials Project"]}, "unpaired_electrons": {"+1": 0, "0": 1, "-1": 0}, "capture_of_a_carrier": {"charge_before": 0, "captures": "electron", "zero_phonon_line_eV": 4.37, "relaxation_energy_eV": 1.24, "mean_phonon_energy_meV": 53, "huang_rhys_factor": 23.5, "classical_barrier_to_nonradiative_capture_eV": 1.97, "emission_peak_if_radiative_eV": 3.13, "emission_width_at_300_K_eV": 0.69}}, "structure": {"cell": {"a": 10.187, "b": 10.213, "c": 10.293}, "sites": [["Y", "8d", 0.25, 0.0322, 0], ["Y", "8e", 0, 0.25, 0.0361], ["Sc", "8b", 0.25, 0.25, 0.25], ["Sc", "8c", 0.4626, 0, 0.25], ["O", "16f", 0.1098, 0.1505, 0.8744], ["O", "16f", 0.1163, 0.1082, 0.1616], ["O", "16f", 0.1577, 0.1224, 0.6182]], "relaxed_in": "r²SCAN", "starting_structure": "an ordered model of a disordered alloy, made by putting other elements into a structure from the Materials Project or the Crystallography Open Database and relaxing it with the learned potential PET-OMat"}, "ground_state": {"method": "r²SCAN", "program": "our DFT code", "energy_above_hull_meV_per_atom": 38, "magnetic_order": "none"}, "notes_on_the_results": {"notes": ["Charges from +3 to −1 were calculated, in a supercell of 80 atoms whose images lie 10.2 Å apart. There, at one mean-value k-point, away from Γ, VASP relaxed 44 defect structures with PBEsol, and then, with r²SCAN, the best at each charge that the defect held. A relaxation stops, often at its first step in the second functional, once it is predicted to gain under 4 meV more in the first or 8 meV in the second, and that gain is counted. One that runs out of steps may have up to 50 meV left. The size correction (after Kumagai and Oba) uses a static permittivity of 14.6 to 17.7 by axis. Each of two sites of Y had its own search through the charges. The numbers here are for the site Y2, on which the defect costs least in r²SCAN, to within 0.05 eV, at a charge of 0.", "Aligned by the mean electrostatic potential, HSE06's valence-band top lies 0.72 eV below r²SCAN's, and its conduction-band bottom 0.36 eV above r²SCAN's, whose gap is 4.54 eV with the supercell's settings. Unless it is said below, a deep level stays put while those edges move, so its depth changes by that edge's shift.", "With r²SCAN, VASP also relaxed the states that are stable or nearly so in a larger supercell, of 160 atoms whose images lie 14.4 Å apart, and corrected them likewise. That changed their energies by +0.02 eV at +1, −0.01 eV at 0, −0.01 eV at 0 with the hole trapped and 0.00 eV at −1. The results include those changes, while the structures, the relaxation that follows a capture and any other state's energy are the first cell's. Counting from the valence-band top, the first cell alone gave (+1/0) unsettled at 0.66 eV; (0/−1) at 1.23 eV.", "The level (+1/0) isn't settled, since if the localised hole comes out too deep, it comes out too near the valence band. The crossing (+1/−1) doesn't depend on that, and lies 0.93 eV above the valence-band top. At the level (0/−1) the hole is localised on a single O (one with 1 Mg, 2 Sc and 1 Y neighbours). Its energy is taken from the orbital that it empties, in the distorted cell with that orbital filled, since r²SCAN would spread it out, and moves with the valence-band top from r²SCAN to HSE06.", "At a charge of −1, it has 6 O at 2.17 to 2.20 Å, where Y had 6 O at 2.23 to 2.27 Å. At a charge of +1, it has 6 O at 2.01 to 2.24 Å, where Y had 6 O at 2.23 to 2.27 Å, and lies 0.3 Å off the site, and 2 O atoms have moved 0.7 to 0.8 Å off their sites, and two O have formed a bond of 1.53 Å. At a charge of 0 the defect has the localised hole. 68% of its orbital is on one O, with 9% on another O nearby. The first O's 2 bonds to Sc, of 2.08 to 2.13 Å, lengthen by between 0.05 and 0.12 Å, its bond to Mg, of 2.20 Å, lengthens by 0.41 Å, and its bond to Y, of 2.25 Å, lengthens by 0.11 Å. The O moves 0.27 Å relative to those neighbours.", "These energies put the crystal 38 meV per atom above its competing phases of other formulas, so it is taken as level with them, which narrows the chemical potentials' range or fixes them.", "At a charge of 0 the defect can capture an electron from the conduction-band bottom, which frees 4.37 eV. The atoms then move, by 2.3 amu^½ Å in mass-weighted distance, and give 1.24 eV to phonons, so the emission peaks at 3.13 eV. Of that relaxation, 0.33 eV is the correction for the cell's size, mostly for the ions' polarisation beyond it. The motion and its forces are only those within the cell. By the forces that set off that motion, the phonons' mean energy is 53 meV, and so the Huang–Rhys factor is 24. That makes the band 0.60 eV wide at half its height in the cold, and 0.69 eV at 300 K. The two states' parabolas cross 2.0 eV up, which is the classical barrier to capture without light. Any error in HSE06's gap passes into these energies. Stiff modes rule the phonons' mean energy, so the Huang–Rhys factor is a lower bound. The electron is taken from its band's edge, though by this method it first traps itself in this crystal, by 0.47 eV, which would lower the zero-phonon line by as much. In our tests in GaN, this method's emission peaks were 0.15 to 0.9 eV too low.", "The levels on the other site are only for information, and are from r²SCAN's energies in the first supercell, counted from HSE06's valence-band top. On Y1 it costs 0.07 eV less in mid-gap, and has (+1/0) at 1.01 eV; (0/−1) at 1.08 eV.", "These further numbers aren't settled. A state at a charge of +2 isn't counted, since this method can't put a further, loosely held hole on the same footing as the trapped first one. If it is counted, then by r²SCAN's own states, at +3, +2, +1, 0 and −1, without the trapped one, (+2/+1) lies 0.60 eV above the valence-band top.", "By this method a hole also traps itself in the perfect crystal, by 0.61 eV, so no more than the rest of its depth binds it to the defect.", "These numbers aren't settled, and are only for information. Counted from the valence-band top, the runs put the level (+1/0) at 0.62 eV.", "O₂ is taken as no richer than at 1000 K and 1 bar, and all else is at 0 K. With the Fermi level less than 2.59 eV below the conduction-band bottom its energy is below zero, so it would form until it had pushed the Fermi level back.", "This Mg has no valence electron left to give once the defect's charge is −1, so at +1 the further holes are on the host's atoms. Only the nearest neighbours are listed, so longer bonds may be left out. An element's sites are numbered in the order in which the structure lists them. HSE06 often makes so wide a gap too narrow, by a few tenths of an eV or, in the widest, by over 2 eV, so levels may lie further from one edge or both than is given, and one just inside the true gap may be missed. The edges' error also passes into the formation energies of charged states, and of those with a shallow or localised carrier.", "The remaining notes are on the crystal's structure and ground state.", "Another structure of this formula, one from the Materials Project in space group Pnma, lies 23 meV per atom below the crystal."]}, "run_times": {"this_property": ["Our DFT code, r²SCAN single point (40 atoms, 3×3×3 k-mesh): 17 s on 4 vCPUs (AMD EPYC).", "Our DFT code, HSE06 single point with band energies (40 atoms, 16 k-points, bands at 5 k-points): 5.4 min on 16 vCPUs (Intel Xeon).", "Our DFT code, r²SCAN single point with band energies (40 atoms, 32 k-points, bands at 4 k-points): 28 s on 4 vCPUs (Intel Xeon 6975P-C).", "Our DFT code, r²SCAN DFPT Γ-point phonons, permittivity and Born charges with their ground state (40 atoms, 3×3×3 k-mesh, further k-points of its own for the field's response): 7 s on one H100 GPU.", "pydefect, finite-size charge corrections, 60 runs: 2 to 4 s each on 4 vCPUs (AMD EPYC), summing to 2.8 min.", "Its runs, timed or not, include those on the perfect crystal, and any on an element, but not those behind its hull of competing phases."]}}